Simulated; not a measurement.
{"formula": "Mg2VI6", "space_group": "P-31m", "property": "relaxed structure and formation energy", "method": {"name": "r²SCAN+U+rVV10 (U = 1 eV on V)", "program": "our DFT code", "known_error": "On oxides and halides with a U in our tests, it missed measured formation enthalpies by 0.03 eV per atom and volumes by 2% on average. Its competing phases and elements may have used any of our builds. Put on one zero, their energies agreed within 0.13 meV per atom in nine of ten, but about one magnetic run in fifty ended in another state."}, "notes": ["A learned potential took the relaxation's first steps, and DFT finished it. No distortion of lower symmetry was looked for, except any that an order of spins or orbitals brings, so the crystal may be unstable against one.", "The values with spin–orbit coupling rest on a further run, with no atom moved and the spins started along c. All the others leave it out. In our tests on six compounds, our DFT code and VASP differed by 0.01 eV per atom on average in the coupling's effect on the formation energy.", "The hull is built from a list of measured and predicted phases of these elements, in the same method. Most of those were relaxed by a learned potential and then loosely by DFT, which in a few left the potential's cell as it was.", "The energies of the metals with a U, and of O₂, F₂ and Cl₂, each have a shift that is fitted to measured formation enthalpies.", "The formation energy is relative to hcp Mg, V's fitted energy and solid I₂.", "Our list of phases has no other structure of this formula, so none was compared.", "Its gap is called direct or indirect in the zone of the magnetic cell, which is twice as large as the crystal's primitive cell and folds its bands.", "In our tests on five chlorides and bromides, the gap in r²SCAN with a U was up to 1.5 eV too narrow.", "r²SCAN+U+rVV10 can choose the wrong magnetic order, or give one to a crystal that really has none."], "structure": {"cell": {"a": 7.154, "c": 6.845}, "sites": [["Mg", "2c", "1/3", "2/3", 0], ["V", "1a", 0, 0, 0], ["I", "6k", 0.3286, 0, 0.2413]], "relaxed_in": "r²SCAN+U+rVV10 (U = 1 eV on V)", "before_relaxation": {"source": "a guess, made by putting other elements into another crystal's structure, and relaxing or resizing it with learned potentials", "space_group": "P-31m", "cell": {"a": 7.226, "c": 7.665}, "sites": [["Mg", "2c", "1/3", "2/3", 0], ["V", "1a", 0, 0, 0], ["I", "6k", 0.3263, 0, 0.2141]]}}, "values": {"formation_energy_eV_per_atom": -1.074, "energy_above_hull_meV_per_atom": 0, "band_gap_eV": 3.03, "gap_is_direct": false, "least_direct_gap_eV": 3.09, "density_g_per_cm3": 4.71, "volume_Å3_per_atom": 33.71, "magnetic_order": "antiferromagnetic", "kind_of_order_is_decided_in_this_method": true, "net_moment_μB_per_formula_unit": 0.0, "formation_energy_with_spin_orbit_eV_per_atom": -1.055, "band_gap_with_spin_orbit_eV": 3.01, "dimensions_of_bonding": 2, "is_polar": false, "nearest_neighbours_Å": {"V–I": 2.87, "Mg–I": 2.91}, "neighbours": {"Mg": "6 I at 2.91 Å [MgI₆ octahedron]", "V": "6 I at 2.87 Å [VI₆ octahedron]", "I": "1 V at 2.87 Å and 2 Mg at 2.91 Å"}, "lowest_mixture_of_other_formulas": [{"formula": "MgVI4", "space_group": "P2/m", "share_of_atoms": 0.667, "formation_energy_eV_per_atom": -0.999, "structure_is_from": "Alexandria"}, {"formula": "MgI2", "space_group": "P-3m1", "share_of_atoms": 0.333, "formation_energy_eV_per_atom": -1.223, "structure_is_from": "the Materials Project"}], "energy_above_that_mixture_meV_per_atom": -1}, "notes_on_the_results": {"notes": ["Through its 6 I, Mg shares edges with 3 Mg and 3 V. Through its 6 I, V shares edges with 6 Mg.", "The strongest bonds, judged by their lengths, form layers, and the shortest contact between those is I–I at 4.25 Å.", "Occupations of the d shells' natural orbitals, out of 1 for each spin, with U = 1 eV on V: V, majority 0.99 × 3, 0.20, 0.19 and minority 0.14 × 2, 0.03 × 3."]}, "run_times": {"relaxation_and_ground_state": ["The learned potential PET-OMat, first guess at the structure, which DFT may not use (9 atoms): 13 s on 4 vCPUs (Intel Xeon).", "Our DFT code, r²SCAN+U+rVV10 single point, 8 runs: from 7 s (9 atoms, 3×3×3 k-mesh, light settings) to 23 s (18 atoms, 12 k-points, spin-polarised, light settings) on 4 vCPUs (Intel Xeon), summing to 2.0 min.", "Our DFT code, r²SCAN+U+rVV10 single point, 3 runs (18 atoms, 32 k-points, spin-polarised, light settings): 10 to 19 s each on 16 vCPUs, summing to 41 s.", "Our DFT code, r²SCAN+U+rVV10 relaxation, 5 runs (spin-polarised): from 6 s (9 atoms, 4×4×4 k-mesh, 2 steps) to 58 s (18 atoms, 96 k-points, 2 steps) on 16 vCPUs, summing to 99 s.", "Our DFT code, r²SCAN+U+rVV10 single point with band energies, 4 runs (18 atoms, spin-polarised): from 10 s (12 k-points, bands at 10 k-points) to 56 s (96 k-points, bands at 50 k-points) on 16 vCPUs, summing to 2.1 min.", "Our DFT code, r²SCAN+U+rVV10+SOC single point with band energies (18 atoms, 12 k-points, bands at 10 k-points): 69 s on 16 vCPUs (Intel Xeon).", "Together these used 98 vCPU-minutes."]}}